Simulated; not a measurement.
{"guest": "Rh", "face": "NiAl(110)", "about": "Rh in place of Ni, from the face inwards. That bears on whether it gathers at the face of a growing film of NiAl, or is buried in it. The face was cut from the crystal with a = 2.88 Å, with Al and Ni outermost.", "method": "Plane-wave PAW DFT in VASP 6.6.1, with its usual datasets at 450 eV. rev-vdW-DF2 made the structures, from the proposals of the learned potential PET-MAD. RPBE, BEEF-vdW and r²SCAN+rVV10 are single points on those, with all lengths scaled to each one's own lattice. The face is an ideal one, in a small cell with no other defect, and energies are electronic unless they say otherwise. The slab is Al36Ni36, 10.3 Å thick with its lowest 24 atoms held, in a cell of 0.70 nm² by 23.7 Å. Its k-mesh is 3×3 for structures and 4×4 shifted for energies, which are extrapolated from a Gaussian smearing of 0.2 eV, and have a dipole correction. The slab's runs have no spin, and each state was tested for a magnet from one start in rev-vdW-DF2. Against rev-vdW-DF2's, lengths are +1.3% in RPBE, +0.7% in BEEF-vdW, -0.7% in r²SCAN+rVV10. The guest is counted from solid Rh, and the atom that it replaces from ferromagnetic solid Ni, which needn't be in equilibrium with this compound.", "search": "One Ni atom was replaced in each of 3 of its planes. At each site, PET-MAD relaxed 32 starts up to 1.5 Å off the site, and DFT the lowest one or two that stayed within 2.4 Å of it and left the other atoms on theirs. Any structure in which whole planes of the film had slid was set aside, even if lower, since these values are for the unfaulted film. The guest may be lower between the atoms, on top of the face, or where a neighbour has filled the site, none of which is sought here, and nor is any barrier.", "known_errors": ["Our check against measurements, mostly quoted ones, had only lone atoms in pure metals, with no halogen and only two on a lattice site. It added the interstitials' zero-point energies. For the deepest H's energy against the enthalpy of solution in the bulk, in 14 cases (H), rev-vdW-DF2 was off by a mean 0.11 eV (24% of their mean size), and by 21% in the changes between them, which met our mark. The first figure is 42% in RPBE, 52% in BEEF-vdW and 23% in r²SCAN+rVV10. For the face's state against the deepest, beside the enthalpy of segregation, in 15 cases (C, S, Si and H), rev-vdW-DF2 was off by a mean 0.29 eV (23% of their mean size), and by 56% in the changes between them, which missed our mark. The first figure is 25% in RPBE, 25% in BEEF-vdW and 30% in r²SCAN+rVV10. Those on a lattice site were off by 0.70 eV (50%) and 0.75 eV (79%), against measurements that we had marked beforehand as weak.", "In random samples, the differences between a case's states and tops moved by a mean 0.01 eV (1% of their mean size) and at most 0.10 eV, in 174 cases, with two more k-points each way in rev-vdW-DF2. Lone atoms' formation energies then moved by a mean 0.01 eV (1% of their mean size) and at most 0.14 eV, in 171 cases. The Bader charges' grid wasn't tested.", "Our DFT code, a second code with its own datasets, differed on the energies between states and tops by a mean 0.02 eV (1% of their mean size) and at most 0.14 eV, in 122 cases, and in r²SCAN+rVV10 by a mean 0.02 eV (1% of their mean size) and at most 0.15 eV, in 122 cases. It didn't repeat the formation energies.", "On lattice sites, a larger slab moved those differences in rev-vdW-DF2 by a mean 0.11 eV (13% of their mean size) and at most 0.53 eV, in 18 cases, and the formation energies by a mean 0.09 eV (5% of their mean size) and at most 0.59 eV, in 20 cases.", "Between the atoms, a larger slab moved those differences in rev-vdW-DF2 by a mean 0.08 eV (4% of their mean size) and at most 0.37 eV, in 9 cases, and the formation energies by a mean 0.05 eV (4% of their mean size) and at most 0.20 eV, in 9 cases.", "With three times the starts, on the same potential, 1 of 119 states and 1 of 15 tops were new or over 0.05 eV lower."], "sites": [{"site_under_the_outermost_atoms_Å": 0.2, "the_guest_lies": "in the site", "formation_energy_eV": {"rev-vdW-DF2": -0.71, "RPBE": -0.78, "BEEF-vdW": -0.75, "r²SCAN+rVV10": -0.84, "range": "0.13 eV, 17% of their mean size", "signs": "agree"}, "energy_over_that_at_4.2_Å_eV": {"rev-vdW-DF2": -0.1, "RPBE": -0.11, "BEEF-vdW": -0.12, "r²SCAN+rVV10": -0.13, "range": "0.03 eV, 26% of their mean size", "signs": "agree"}, "in_rev-vdW-DF2": {"move_off_the_site_Å": 0.07, "height_over_the_clean_face's_outermost_atoms_Å": -0.12, "nearest_neighbours_Å": {"Al": [2.47, 2.47, 2.53, 2.53, 2.53, 2.53], "Ni": [2.88, 2.88, 2.91, 2.91]}, "bader_charge_e": -2.23, "largest_move_of_a_film_atom_Å": 0.04, "it_and_its_neighbours_Å": "Rh 0.00 0.00 -0.12; Al 0.48 -1.36 -2.12; Al -0.48 1.36 -2.12; Al -1.45 -2.07 0.02; Al 1.45 2.07 0.02; Al 2.43 -0.69 0.02; Al -2.43 0.69 0.02; Ni -1.93 -0.68 -2.14; Ni 1.93 0.68 -2.14; Ni -0.97 2.74 -0.20; Ni 0.97 -2.74 -0.20"}}, {"site_under_the_outermost_atoms_Å": 2.1, "the_guest_lies": "in the site", "formation_energy_eV": {"rev-vdW-DF2": -0.61, "RPBE": -0.65, "BEEF-vdW": -0.62, "r²SCAN+rVV10": -0.71, "range": "0.10 eV, 15% of their mean size", "signs": "agree"}, "energy_over_that_at_4.2_Å_eV": {"rev-vdW-DF2": 0.0, "RPBE": 0.01, "BEEF-vdW": 0.01, "r²SCAN+rVV10": 0.0, "range": "0.01 eV, of values near zero", "signs": "too near zero to tell"}, "in_rev-vdW-DF2": {"move_off_the_site_Å": 0.01, "height_over_the_clean_face's_outermost_atoms_Å": -2.14, "nearest_neighbours_Å": {"Al": [2.52, 2.52, 2.53, 2.53, 2.53, 2.53, 2.63, 2.63], "Ni": [2.83, 2.83, 2.87, 2.87, 2.88, 2.88]}, "bader_charge_e": -2.35, "largest_move_of_a_film_atom_Å": 0.05, "it_and_its_neighbours_Å": "Rh 0.00 0.00 -2.14; Al 0.49 -1.38 -4.19; Al -0.49 1.38 -4.19; Al -1.46 -2.06 -2.11; Al 1.46 2.06 -2.11; Al 2.43 -0.69 -2.11; Al -2.43 0.69 -2.11; Al 0.49 -1.38 0.04; Al -0.49 1.38 0.04; Ni 1.93 0.68 -0.17; Ni -1.93 -0.68 -0.17; Ni -1.92 -0.68 -4.15; Ni 1.92 0.68 -4.15; Ni -0.96 2.72 -2.14; Ni 0.96 -2.72 -2.14"}}, {"site_under_the_outermost_atoms_Å": 4.2, "the_guest_lies": "in the site", "formation_energy_eV": {"rev-vdW-DF2": -0.61, "RPBE": -0.67, "BEEF-vdW": -0.63, "r²SCAN+rVV10": -0.7, "range": "0.09 eV, 14% of their mean size", "signs": "agree"}, "in_rev-vdW-DF2": {"move_off_the_site_Å": 0.01, "height_over_the_clean_face's_outermost_atoms_Å": -4.14, "nearest_neighbours_Å": {"Al": [2.53, 2.53, 2.53, 2.53, 2.54, 2.54, 2.54, 2.54], "Ni": [2.86, 2.86, 2.88, 2.88, 2.88, 2.88]}, "bader_charge_e": -2.5, "largest_move_of_a_film_atom_Å": 0.07, "it_and_its_neighbours_Å": "Rh 0.00 0.00 -4.14; Al -1.45 -2.07 -4.15; Al 1.45 2.07 -4.15; Al 2.44 -0.69 -4.15; Al -2.44 0.69 -4.15; Al 0.49 -1.38 -6.22; Al -0.49 1.38 -6.22; Al -0.49 1.38 -2.06; Al 0.49 -1.38 -2.06; Ni -1.92 -0.68 -2.13; Ni 1.92 0.68 -2.13; Ni 1.91 0.68 -6.19; Ni -1.91 -0.68 -6.19; Ni -0.96 2.72 -4.14; Ni 0.96 -2.72 -4.14"}}], "run_times": ["rev-vdW-DF2 single points on a crystal at several volumes in VASP, 3 runs (1 to 2 atoms): 356 to 381 s each on 16 vCPUs (AMD EPYC).", "RPBE single points on a crystal at several volumes in VASP, 3 runs (1 to 2 atoms): 28 to 41 s each on 16 vCPUs (AMD EPYC, Intel Xeon).", "BEEF-vdW single points on a crystal at several volumes in VASP, 3 runs (1 to 2 atoms): 242 to 385 s each on 16 vCPUs (AMD EPYC, Intel Xeon).", "r²SCAN+rVV10 single points on a crystal at several volumes in VASP, 3 runs (1 to 2 atoms): 82 to 106 s each on 16 vCPUs (AMD EPYC).", "a search with the learned potential PET-MAD, 4 runs (72 atoms): 44 to 58 s each on 16 vCPUs (AMD EPYC).", "rev-vdW-DF2 relaxation of a slab in VASP, with the learned potential PET-MAD choosing the steps, 5 runs (72 atoms): 704 to 894 s each on 16 vCPUs (AMD EPYC, Intel Xeon).", "rev-vdW-DF2 single point on a slab in VASP, with Bader's charges by critic2, 4 runs (72 atoms): 431 to 654 s each on 16 vCPUs (AMD EPYC, Intel Xeon).", "RPBE, BEEF-vdW and r²SCAN+rVV10 single points on a slab in VASP, 4 runs (72 atoms): 2,386 to 3,603 s each on 16 vCPUs (AMD EPYC).", "rev-vdW-DF2 test for spin in VASP, 4 runs (72 atoms): 1,270 to 2,187 s each on 16 vCPUs (AMD EPYC, Intel Xeon)."]}